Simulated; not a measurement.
{"molecule": "NiS", "what": "How nickel monosulfide ionises, takes up an electron and breaks into ions, in the gas", "formula": "NiS", "about": "Each species is calculated as one molecule in vacuum, in its lowest form found. Molecules are chosen to fill series, and some have never been made.", "series": ["The ions of MS, in the gas", "Ions by the loss of S from MS, in the gas"], "method": {"program": "PySCF 2.15.1, with density fitting. Our own code converges most of its orbitals, by direct minimisation, moves the atoms, and does some of its sums in a faster order.", "structures": "Relaxed in ωB97X-D3(BJ) and def2-TZVP (def2-SVP on C and H past 12 atoms), with core potentials beyond Kr, and with diffuse s and p functions for an anion. Differences of its forces gave the harmonic vibrations. Hirshfeld's charges and spins rest on spherical, spin-restricted Hartree–Fock atoms in their ground configurations, with fractional fillings.", "search": "A neutral's shapes, conformers and spins were searched with the learned potential OrbMol-v2, and then with DFT. Each ion was relaxed in its likely spins, first in def2-SVP, from the neutral's structure, from forms that the potential proposed and, with up to 8 atoms, from stretched and bent ones. It's the lowest form that any start reached, even if its bonds changed. Other isomers weren't searched for, and may lie lower.", "energies": "Differences of single points on those structures, with all electrons and scalar relativity (X2C), in x2c-TZVPPall with diffuse s, p and d functions (on H, x2c-TZVPall with a diffuse s). Each electronic state is the lowest found in ωB97X-D3(BJ), and the other methods start from it. Open shells are unrestricted, and so is a singlet where that was found to lower it. The main method is ωB97M-V, whose VV10 term is added after convergence, and B2GP-PLYP is a double hybrid. Each species has the spin that is lowest in ωB97M-V, unless all three other functionals put another lower. PBE0, and r²SCAN more so, tend to spread a hole or an extra electron too widely, which makes such ions too stable. An anion counts only if it holds its electron, in ωB97M-V and at its own structure, since the energy of one that doesn't depends on the basis.", "CCSD(T)": "On BHandHLYP's determinant of the same state, in x2c-QZVPPall with diffuse s to f functions (on H, x2c-TZVPPall with diffuse s and p). The empty orbitals are cut to the natural ones with fillings over about 10⁻⁴, and MP2 adds the rest. The valence is correlated, with the outer core of groups 1 to 12 and the filled d shell of groups 13 and 14. It isn't extrapolated to a complete basis.", "shared_terms": "Every method's value includes the same spin–orbit shift, from two-component X2C with Boettger's screening, in a split-valence basis, with 30% exact and 70% non-collinear Slater exchange, whose spin part is scaled where a transition metal's spin would otherwise change. In tests that scaling itself lowered a state by up to 0.14 eV (2% of an ionisation energy), and which states had it isn't recorded. The shift can also miss much of a degenerate level's lowering, which matters most in small radicals of heavy metals. Adiabatic values and thresholds are for 0 K, with the same unscaled zero-point energies. Vertical ones have none. An affinity is positive where the anion lies below the neutral."}, "checks_against_measurements": ["On 24 measured vertical ionisation energies of transition metals' compounds (d⁰ and d¹⁰ halides and oxides, metallocenes and two carbonyls), ωB97M-V is off by a mean of 0.22 eV (2.3%), which passes the limit of 5% that was set beforehand, as do its trends. It had no case like this one, so this counts as unchecked.", "On 23 measured adiabatic ionisation energies of transition metals' compounds (small oxides, carbonyls, Cp compounds and three monofluorides), ωB97M-V is off by a mean of 0.22 eV (2.9%), which passes the limit of 5% that was set beforehand, as do its trends. It had no case like this one, so this counts as unchecked.", "On 36 measured adiabatic electron affinities of transition metals' compounds (mostly oxides and carbonyls, with only two halides), ωB97M-V is off by a mean of 0.20 eV (9.8%), which passes the limit of 12% that was set beforehand, as do its trends. It had no case like this one, so this counts as unchecked.", "On 14 measured vertical detachment energies (two thirds of them of metal halides' closed-shell anions), ωB97M-V is off by a mean of 0.13 eV (2.7%), but that is too few to judge. It gave no value for 1 more. Its mean signed error is -2.0%, and its largest is 0.22 eV. Its differences between related molecules are 17% off, and 5 of the 5 that are clearly not zero have the right sign. The other methods' mean errors are PBE0-D3(BJ) 11.1% on 14, r²SCAN-D4 15.0% on 14, B2GP-PLYP-D3(BJ) 5.4% on 14, CCSD(T) 1.2% on 14.", "On 16 measured thresholds of dissociative ionisation (of halomethanes, three hydrides and three carbonyls), ωB97M-V is off by a mean of 0.25 eV (2.1%), which passes the limit of 3% that was set beforehand, as do its trends. It had no case like this one, so this counts as unchecked.", "Vertical affinities and the other thresholds have no check of their own."], "check_of_the_search": "120 of these molecules, of up to 25 atoms, were drawn at random and calculated again from other starts, with twice the search. Of 63 main-group ones, 59 kept their ionisation energies and adiabatic affinity within 0.05 eV (about 0.5% of an ionisation energy), and in 1 a value changed by over 0.2 eV or only one search found the ion. Of 57 with a transition metal, 54 kept their ionisation energies and adiabatic affinity within 0.05 eV (about 0.5% of an ionisation energy), and in none a value changed by over 0.2 eV or only one search found the ion.", "check_in_a_second_code": "Psi4 1.11 repeated ωB97M-V's single points for 56 small molecules drawn at random, from its own first guess and with no search for the electronic state. Of 99 adiabatic ionisation energies and affinities, 88 agree within 0.02 eV (about 0.2% of an ionisation energy, or 1% of an affinity), and 9 differ by over 0.1 eV. In 8 of those Psi4's total energies are the higher, as they would be if it stopped in a higher state. The median difference is 0.3 meV. ", "doubts": ["Some of these results are doubtful; see the notes after them."], "ionisation": {"vertical_ionisation_energy": {"eV": {"ωB97M-V": 8.59, "PBE0-D3(BJ)": 8.63, "r²SCAN-D4": 8.8, "B2GP-PLYP-D3(BJ)": 8.51, "CCSD(T)": 8.65}, "agreement": "They agree on its sign, and span 0.29 eV (3% of ωB97M-V's).", "of_which_eV": {"spin–orbit": -0.01}}, "adiabatic_ionisation_energy": {"eV": {"ωB97M-V": 8.55, "PBE0-D3(BJ)": 8.61, "r²SCAN-D4": 8.96, "B2GP-PLYP-D3(BJ)": 8.5, "CCSD(T)": 8.69}, "agreement": "They agree on its sign, and span 0.46 eV (5% of ωB97M-V's).", "of_which_eV": {"zero-point": 0.0, "spin–orbit": -0.01}}, "the_ion's_relaxation_from_the_neutral's_structure_in_ωB97M-V_eV": -0.03, "the_orbital_that_is_emptied_in_ωB97M-V": {"percent_on": {"Ni 3d": 77, "Ni 4s": 17, "S 3p": 6}, "rms_radius_Å": 1.0, "without_that_electron_it_is_a": "quartet"}}, "attachment": {"vertical_electron_affinity": {"eV": {"ωB97M-V": 1.86, "PBE0-D3(BJ)": 1.7, "r²SCAN-D4": 1.62, "B2GP-PLYP-D3(BJ)": 0.99, "CCSD(T)": 1.68}, "agreement": "They agree on its sign, and span 0.87 eV (47% of ωB97M-V's).", "of_which_eV": {"spin–orbit": 0.06}}, "adiabatic_electron_affinity": {"eV": {"ωB97M-V": 1.88, "PBE0-D3(BJ)": 1.72, "r²SCAN-D4": 1.6, "B2GP-PLYP-D3(BJ)": 1.0, "CCSD(T)": 1.64}, "agreement": "They agree on its sign, and span 0.88 eV (47% of ωB97M-V's).", "of_which_eV": {"zero-point": 0.0, "spin–orbit": 0.06}}, "anion's_vertical_detachment_energy": {"eV": {"ωB97M-V": 1.91, "PBE0-D3(BJ)": 1.78, "r²SCAN-D4": 1.68, "B2GP-PLYP-D3(BJ)": 1.03, "CCSD(T)": 1.74}, "agreement": "They agree on its sign, and span 0.88 eV (46% of ωB97M-V's).", "of_which_eV": {"spin–orbit": 0.06}}, "the_ion's_relaxation_from_the_neutral's_structure_in_ωB97M-V_eV": -0.02, "the_extra_electron's_orbital_in_the_relaxed_anion_in_ωB97M-V": {"percent_on": {"S 3p": 72, "Ni 3d": 23, "beyond the free atoms' filled and partly filled shells": 5}, "rms_radius_Å": 1.7, "without_that_electron_it_is_a": "triplet"}}, "breaking": {"a_threshold_is": "The least energy that an electron has to bring, for two parts at rest in their lowest forms. An ion can appear later than that, since no barrier or rate of breaking is calculated, and attachment happens only at the molecule's resonances, which aren't calculated either. A negative threshold means that the step gives out energy. To break a bond into neutrals or an ion pair, an electron usually has to excite the molecule first, which can take several eV more than the energy given. Only the breaks that are listed were calculated, and another, such as one within a ligand or the loss of H2 or HX, may need less.", "breaks": [{"parts": [{"species": "Ni", "name": "nickel atom", "spins": {"Ni": "triplet", "Ni⁺": "doublet", "Ni⁻": "doublet"}, "in_ωB97M-V_eV": {"adiabatic ionisation energy": 7.5, "adiabatic electron affinity": 1.06}}, {"species": "S", "name": "sulfur atom", "spins": {"S": "triplet", "S⁺": "quartet", "S⁻": "doublet"}, "in_ωB97M-V_eV": {"adiabatic ionisation energy": 10.38, "adiabatic electron affinity": 2.13}}], "thresholds": [{"bond dissociation energy at 0 K": "NiS → Ni + S", "eV": {"ωB97M-V": 3.33, "PBE0-D3(BJ)": 3.35, "r²SCAN-D4": 3.9, "B2GP-PLYP-D3(BJ)": 3.12, "CCSD(T)": 3.47}, "agreement": "They agree on its sign, and span 0.78 eV (23% of ωB97M-V's).", "of_which_eV": {"zero-point": -0.02, "spin–orbit": -0.01}}, {"dissociative ionisation": "e⁻ + NiS → Ni⁺ + S + 2 e⁻", "eV": {"ωB97M-V": 10.83, "PBE0-D3(BJ)": 11.18, "r²SCAN-D4": 12.18, "B2GP-PLYP-D3(BJ)": 10.77, "CCSD(T)": 11.06}, "agreement": "They agree on its sign, and span 1.41 eV (13% of ωB97M-V's).", "of_which_eV": {"zero-point": -0.02, "spin–orbit": -0.04}, "dissociation_energy_of_NiS⁺_into_these_in_ωB97M-V_eV": 2.28}, {"dissociative ionisation": "e⁻ + NiS → Ni + S⁺ + 2 e⁻", "eV": {"ωB97M-V": 13.71, "PBE0-D3(BJ)": 13.75, "r²SCAN-D4": 14.28, "B2GP-PLYP-D3(BJ)": 13.38, "CCSD(T)": 13.72}, "agreement": "They agree on its sign, and span 0.90 eV (7% of ωB97M-V's).", "of_which_eV": {"zero-point": -0.02, "spin–orbit": -0.01}, "dissociation_energy_of_NiS⁺_into_these_in_ωB97M-V_eV": 5.16}, {"dissociative attachment": "e⁻ + NiS → Ni⁻ + S", "eV": {"ωB97M-V": 2.27, "PBE0-D3(BJ)": 2.34, "r²SCAN-D4": 2.93, "B2GP-PLYP-D3(BJ)": 2.12, "CCSD(T)": 2.29}, "agreement": "They agree on its sign, and span 0.81 eV (36% of ωB97M-V's).", "of_which_eV": {"zero-point": -0.02, "spin–orbit": -0.03}, "dissociation_energy_of_NiS⁻_into_these_in_ωB97M-V_eV": 4.15}, {"dissociative attachment": "e⁻ + NiS → Ni + S⁻", "eV": {"ωB97M-V": 1.2, "PBE0-D3(BJ)": 1.28, "r²SCAN-D4": 1.77, "B2GP-PLYP-D3(BJ)": 1.12, "CCSD(T)": 1.45}, "agreement": "They agree on its sign, and span 0.65 eV (54% of ωB97M-V's).", "of_which_eV": {"zero-point": -0.02, "spin–orbit": -0.03}, "dissociation_energy_of_NiS⁻_into_these_in_ωB97M-V_eV": 3.08}, {"ion pair": "e⁻ + NiS → Ni⁺ + S⁻ + e⁻", "eV": {"ωB97M-V": 8.71, "PBE0-D3(BJ)": 9.11, "r²SCAN-D4": 10.05, "B2GP-PLYP-D3(BJ)": 8.77, "CCSD(T)": 9.04}, "agreement": "They agree on its sign, and span 1.34 eV (15% of ωB97M-V's).", "of_which_eV": {"zero-point": -0.02, "spin–orbit": -0.05}}]}], "notes": ["In ωB97M-V the lowest dissociative ionisation here is e⁻ + NiS → Ni⁺ + S + 2 e⁻, at 10.83 eV. It's the lowest in the other methods too.", "In ωB97M-V the lowest dissociative attachment here is e⁻ + NiS → Ni + S⁻, at 1.20 eV. It's the lowest in the other methods too."]}, "structures": [{"species": "NiS", "spin": "triplet", "⟨S²⟩_in_ωB97M-V": 2.02, "spins_relaxed": ["singlet", "triplet", "quintet"], "electronic_energies_of_other_low_spins_over_this_one_eV": {"singlet": {"ωB97M-V": 0.21, "PBE0-D3(BJ)": 0.27, "r²SCAN-D4": 0.42, "B2GP-PLYP-D3(BJ)": 0.18, "note": "This is a mixture of spins (⟨S²⟩ is 1.01 in ωB97M-V), so the pure singlet's gap may differ much. It's probably about twice as large."}}, "starts_relaxed": {"by the learned potential": 26, "by DFT": 9}, "in_ωB97X-D3(BJ)": {"parts": [{"part": "Ni", "count": 1, "Hirshfeld_charge_e": 0.25, "Hirshfeld_spin": 1.11}, {"part": "S", "count": 1, "distances_Å": {"Ni–S": 1.987}, "Hirshfeld_charge_e": -0.25, "Hirshfeld_spin": 0.89}], "zero_point_energy_eV": 0.024, "harmonic_wavenumbers_cm⁻¹": "387", "atoms_Å": "Ni 0.000 0.000 0.000; S -1.236 -1.549 -0.146"}}, {"species": "NiS⁺", "spin": "quartet", "⟨S²⟩_in_ωB97M-V": 3.76, "spins_relaxed": ["doublet", "quartet", "sextet"], "electronic_energies_of_other_low_spins_over_this_one_eV": {"doublet": {"ωB97M-V": 0.18, "PBE0-D3(BJ)": 0.21, "r²SCAN-D4": 0.21, "B2GP-PLYP-D3(BJ)": 0.19, "note": "This is a mixture of spins (⟨S²⟩ is 1.76 in ωB97M-V), so the pure doublet's gap may differ much."}}, "starts_relaxed": {"by DFT": 9}, "in_ωB97X-D3(BJ)": {"parts": [{"part": "Ni", "count": 1, "Hirshfeld_charge_e": 0.67, "Hirshfeld_spin": 1.31}, {"part": "S", "count": 1, "distances_Å": {"Ni–S": 2.082}, "Hirshfeld_charge_e": 0.33, "Hirshfeld_spin": 1.69}], "zero_point_energy_eV": 0.023, "harmonic_wavenumbers_cm⁻¹": "368", "atoms_Å": "Ni 0.000 0.000 0.000; S -1.308 -1.610 -0.173"}}, {"species": "NiS⁻", "spin": "doublet", "⟨S²⟩_in_ωB97M-V": 0.82, "spins_relaxed": ["doublet", "quartet"], "electronic_energies_of_other_low_spins_over_this_one_eV": {"quartet": {"ωB97M-V": 0.34, "PBE0-D3(BJ)": 0.12, "r²SCAN-D4": -0.01, "B2GP-PLYP-D3(BJ)": -0.09}}, "starts_relaxed": {"by DFT": 8}, "in_ωB97X-D3(BJ)": {"parts": [{"part": "Ni", "count": 1, "Hirshfeld_charge_e": -0.23, "Hirshfeld_spin": 1.0}, {"part": "S", "count": 1, "distances_Å": {"Ni–S": 2.047}, "Hirshfeld_charge_e": -0.77, "Hirshfeld_spin": 0.0}], "zero_point_energy_eV": 0.029, "harmonic_wavenumbers_cm⁻¹": "460", "atoms_Å": "Ni 0.000 0.000 0.000; S -1.273 -1.596 -0.151"}}], "notes_on_the_results": {"doubts": ["CCSD(T) is unsure, since its triples move it by 0.70 eV for e⁻ + NiS → Ni⁺ + S + 2 e⁻ (and over 0.6 eV for 1 more threshold).", "The double hybrid lies 0.65 eV outside the other functionals' range for the anion's vertical detachment energy (and over 0.6 eV for the vertical electron affinity). Either side may be wrong, as where one determinant describes a species badly.", "The methods disagree on the spin of NiS⁻: the quartet is lower in B2GP-PLYP-D3(BJ), by up to 0.09 eV. The relaxed NiS⁻ is taken as the doublet in every method.", "In the reference determinant of CCSD(T), NiS⁻ is a mixture of spins (⟨S²⟩ is 1.30, against 0.75 for a pure doublet), which makes CCSD(T) and B2GP-PLYP-D3(BJ) less sure.", "In r²SCAN-D4 and B2GP-PLYP-D3(BJ), NiS⁻ slid away from the electronic state that it started in.", "In r²SCAN-D4, Ni slid away from the electronic state that it started in.", "In the reference determinant of CCSD(T), NiS⁻ at the neutral's structure is a mixture of spins (⟨S²⟩ is 1.17, against 0.75 for a pure doublet), which makes CCSD(T) and B2GP-PLYP-D3(BJ) less sure.", "In r²SCAN-D4 and B2GP-PLYP-D3(BJ), NiS⁻ at the neutral's structure slid away from the electronic state that it started in.", "The lowest state of NiS⁻ at the neutral's structure differs from the neutral's by more than one electron's orbital, so a spectrum's first strong band may be another's.", "In B2GP-PLYP-D3(BJ), NiS at the anion's structure slid away from the electronic state that it started in.", "The lowest state of NiS at the anion's structure differs from the anion's by more than one electron's orbital, so a spectrum's first strong band may be another's.", "In r²SCAN-D4 the adiabatic ionisation energy is above the vertical one, by up to 0.16 eV in electronic energy, which a method's own lowest structures and states couldn't give. These are single points on ωB97X-D3(BJ)'s, so at least one of the two values is poor there."]}, "run_times": ["search over shapes, conformers and spins, with the learned potential OrbMol-v2 (2 atoms): 13 s on 4 vCPUs (AMD EPYC).", "ωB97X-D3(BJ) relaxations of a neutral species, with its vibrations, and its single points in four functionals and with spin–orbit coupling, and its ions at that structure, its Hartree–Fock orbitals and its dipole in small fields, in PySCF, 3 runs (1 to 2 atoms): 23 to 505 s each on 4 vCPUs (AMD EPYC, Intel Xeon).", "CCSD(T) in a quadruple-zeta basis, in PySCF, 3 runs (2 atoms): 77 to 214 s each on 8 vCPUs (AMD EPYC, Intel Xeon).", "ωB97X-D3(BJ) relaxations of a cation, with its vibrations, and its single points in four functionals and with spin–orbit coupling, in PySCF, 3 runs (1 to 2 atoms): 10 to 272 s each on 4 vCPUs (AMD EPYC, Intel Xeon).", "ωB97X-D3(BJ) relaxations of an anion, with its vibrations, and its single points in four functionals and with spin–orbit coupling, in PySCF, 3 runs (1 to 2 atoms): 16 to 284 s each on 4 vCPUs (AMD EPYC).", "CCSD(T) in a quadruple-zeta basis, in PySCF, 6 runs (1 atoms): 6 to 70 s each on 4 vCPUs (AMD EPYC)."]}